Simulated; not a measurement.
{"formula": "YScMg4", "space_group": "Immm", "property": "plasma frequency and Fermi velocity", "method": {"name": "r²SCAN", "program": "The DFT code and BoltzTraP2 26.3.1", "known_error": "In our tests on 28 metals, its plasma frequencies missed the measured ones by 13% in the median and were mostly too high, most of all in the magnets Fe and FeSn, at 1.7 and 2.6 times the measured."}, "notes": ["BoltzTraP2 interpolated the bands from 12517 irreducible k-points. The sums over the Fermi surface are at 300 K, without spin–orbit coupling, averaged over magnetic domains. The plasma frequency is Drude's, unscreened. All electrons are taken to have one mean free path λ, which isn't calculated. Correlations that make electrons heavier are left out.", "These are the figures of the magnetic order that is given, and can change much with that order."], "caution": "The crystal's structure or ground state is in some doubt; see the notes after the results.", "values": {"plasma_frequency_eV": 2.95, "rms_fermi_velocity_1e5_m_per_s": 3.26, "resistivity_times_mean_free_path_1e-16_ohm_m2": 21.1, "lowest_plasma_frequency_eV": 2.57, "highest_plasma_frequency_eV": 3.41, "resistivity_times_mean_free_path_along_best_axis_1e-16_ohm_m2": 16.8, "resistivity_times_mean_free_path_along_worst_axis_1e-16_ohm_m2": 25.9}, "structure": {"cell": {"a": 5.149, "b": 6.512, "c": 8.909}, "sites": [["Y", "2a", 0, 0, 0], ["Sc", "2d", 0.5, 0, 0.5], ["Mg", "8l", 0, 0.2482, 0.3335]], "relaxed_in": "r²SCAN", "starting_structure": "a calculated one from the Alexandria database"}, "ground_state": {"method": "r²SCAN", "program": "dft", "energy_above_hull_meV_per_atom": 45, "magnetic_order": "antiferromagnetic"}, "notes_on_the_results": {"notes": ["The plasma frequency is 3.41 eV along b, 2.79 along c and 2.57 along a, with a root mean square of 2.95. On their own k-mesh, these sums have 0.78 states per eV and atom at the Fermi level.", "The resistivity times λ is 16.8 × 10⁻¹⁶ Ω m² along b, 22.7 along c and 25.9 along a, with a harmonic mean of 21.1.", "The remaining notes are on the crystal's structure and ground state.", "Only some starts reach its moments, and DFT often gives such a metal moments that the real one lacks, so this one's may not be real."]}, "run_times": {"this_property": ["r²SCAN single point with band energies, 26 runs (12 atoms, 300 k-points, spin-polarised): from 48 s (bands at 82 k-points) to 1.8 min (bands at 1,043 k-points) on 16 vCPUs (AMD EPYC), summing to 33 min.", "BoltzTraP2, band interpolation and Boltzmann transport, 4 runs (12 atoms, 18 bands): from 3 s (82 irreducible k-points) to 13 s (1,566 irreducible k-points) on 4 vCPUs (AMD EPYC), summing to 24 s.", "BoltzTraP2, band interpolation and Boltzmann transport, 2 runs (12 atoms, 18 bands): 74 s (4,015 irreducible k-points) and 7.6 min (12,517 irreducible k-points) on 32 vCPUs.", "Together these used 13 vCPU-hours."]}}